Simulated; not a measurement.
{"formula": "SrGd2Al2O7", "space_group": "I4/mmm", "property": "magnetic ordering temperature, exchange couplings and magnons", "method": {"name": "r²SCAN fit to collinear orders' energies, with a classical Monte Carlo", "program": "The DFT code and UppASD 6.0.2", "known_error": "Our tests had too few crystals with such spins to give its error."}, "notes": ["These values belong to the calculated collinear order, which may well not be the real one, and another order would have others.", "The couplings are from the energies of collinear orders, with the relaxed crystal held. 11 runs were made, in cells of up to 24 atoms. The k-meshes have 36 to 72 points.", "The model leaves out anisotropy, which can hold a collinear order against a small gain.", "The Curie–Weiss temperature is much rougher than an ordering temperature, and can have the wrong sign where couplings compete.", "A coupling's neighbours are the number of such pairs that an atom of its first site has, on average.", "With the same couplings, quantum spins S would have mean-field and Curie–Weiss temperatures (S + 1)/S times as large as these classical ones.", "The model leaves out the spins' dipolar energy, which matters where they order at a few kelvin.", "The remaining notes are on the crystal's structure and ground state.", "The gap in r²SCAN is typically 20 to 30% too narrow, by our tests.", "r²SCAN can choose the wrong magnetic order, or give one to a crystal that really has none."], "caution": "Some of these results are doubtful; see the notes after them.", "values": {"neel_temperature_K": null, "mean_field_temperature_K": null, "curie_weiss_temperature_K": -13, "model_keeps_the_order": false, "magnon_bandwidth_meV": null, "mean_spins_with_what_they_induce_μB": {"Gd": 7.0}, "chief_couplings": [{"pair": "Gd–Gd", "distance_Å": 3.71, "neighbours": 4, "spins": "opposed", "J_meV": -0.3}, {"pair": "Gd–Gd", "distance_Å": 3.77, "neighbours": 4, "spins": "half opposed", "J_meV": -0.5}, {"pair": "Gd–Gd", "distance_Å": 5.24, "neighbours": 4, "spins": "parallel", "J_meV": -0.05}]}, "structure": {"cell": {"a": 3.707, "c": 19.732}, "sites": [["Sr", "2a", 0, 0, 0], ["Gd", "4e", 0, 0, 0.1815], ["Al", "4e", 0, 0, 0.4053], ["O", "2b", 0, 0, 0.5], ["O", "4e", 0, 0, 0.2964], ["O", "8g", 0, 0.5, 0.104]], "relaxed_in": "r²SCAN", "starting_structure": "a calculated one from the Materials Project"}, "ground_state": {"method": "r²SCAN", "program": "dft", "energy_above_hull_meV_per_atom": 0, "magnetic_order": "antiferromagnetic"}, "notes_on_the_results": {"notes": ["They are fitted to E = −Σ J e·e over pairs of unit vectors, so a positive J favours parallel spins. There are 4 couplings, out to 7.2 Å, which take in those of longer bonds. Of the couplings, 1 is too small to tell from none, and taken as none. The fit has no separate term for one bond within that reach. The fit misses the energies by 0.00 meV per spin, where those energies span 2.2 meV per spin.", "All of one atom's couplings add up to: Gd +1.03 meV. In such a sum each counts as positive where it favours this order. In the model, parallel spins lie 2.2 meV per spin above this order, with the structure held.", "Cooled in UppASD, the model ends in a spiral or canted state, 0.02 meV per spin below this order. That gain is 3.5% of the cooled state's energy. In that state the Gd–Gd pairs at 3.77 Å that are parallel in this order have a mean cosine of −1.00, and the Gd–Gd pairs at 3.77 Å that are opposed in this order have a mean cosine of +0.55.", "In a classical Monte Carlo (UppASD) the cooled state orders at 0.83 K, against 4.1 K in mean field. Since that state isn't the collinear order that was calculated, neither of its temperatures is given as a value. In one direction its order has next to no stiffness, since its layers or chains are hardly coupled or since couplings cancel, and a lone layer or chain of such spins never quite orders. So the Monte Carlo's figure is only an estimate: the temperature at which the order spreads across the finite sample that was simulated, or across one of its layers. Whether and where the real crystal orders would depend on its anisotropy and on quantum fluctuations, which are left out."]}, "run_times": {"this_property": ["r²SCAN single point, 11 runs (spin-polarised): from 10 s (12 atoms, 72 k-points) to 42 s (24 atoms, 36 k-points) on 4 vCPUs (AMD EPYC), summing to 4.0 min.", "UppASD, classical Heisenberg Monte Carlo temperature scan with the model's ground state (4 spins and 24 couplings per cell, supercells of some thousands of spins): 2.2 min on 16 vCPUs (AMD EPYC).", "Together these used 52 vCPU-minutes."]}}